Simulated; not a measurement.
{"material": "P4₂/nmc ZrO₂(001) on Im-3m W(100)", "what": "A dielectric film's permittivity, and the inverse capacitance of its ideal interface, calculated in r²SCAN+rVV10", "check_against_measurements": "The interface capacitance from this method failed its check against measurements, so it is only an ideal, abrupt interface's and shouldn't be taken for a real device's. On six measured capacitors it did worse than guessing, being about 60 m²/F too low for two of amorphous Al₂O₃, for which sapphire stood in, and from 7 too low to 9 too high for the others. The permittivities were far better than guessing, but also missed the bars that were set beforehand: the static one through a few crystals with soft modes, and the electronic one narrowly.", "cell": {"method": "Both lattices are from r²SCAN+rVV10 in VASP, and the electrode is strained to fit the film. This is the pair's smallest fit, whose faces needn't be those that would grow. The learned potential PET-MAD, with D3's dispersion, relaxed 32 placings and chose the endings and how the two lie. r²SCAN+rVV10 in our DFT code then relaxed the stack to 0.01 eV/Å, within any symmetry that it nearly had, and with the electrode's last 3 Å held where that potential left it. The DFT runs have no spin. It wasn't searched for unstable modes, and nothing tests whether the two would react.", "film": {"bulk_lattice_lengths_A": [3.596, 3.596, 5.201], "atoms": 108, "thickness_between_outer_atoms_A": 23.0, "plane_at_the_interface_before_relaxing": "4 O"}, "electrode": {"bulk_lattice_lengths_A": [3.159, 3.159, 3.159], "atoms": 35, "thickness_between_outer_atoms_A": 9.2, "plane_at_the_interface_before_relaxing": "5 W", "strain_in_the_plane": "+1.8% and +1.8%"}, "shortest_distance_across": "2.00 Å, from the electrode's W to the film's O"}, "definitions": "The permittivity is along the film's normal. For a film of thickness t, 1/C per area is t/(ε ε₀) plus this one interface's inverse capacitance, and a capacitor's other interface adds its own. t counts from where the film would begin if all its atoms had the density of its middle, and each Å by which that plane is moved into the film adds 11.29/ε m²/F. A negative value only means that the film acts thinner than t. The added oxide thickness is the same quantity in Å of SiO₂. The electrode's imperfect screening is included. A small part of that, the Fermi level's rise within its bands, was worked out from its levels outside the program. Here t counts from 1.35 Å above the electrode's highest atom. Our DFT code's own output counts t from the input's dielectric_boundary, midway between the two sides, and lacks that small part, so it prints another value.", "with_relaxed_ions": {"method": "r²SCAN+rVV10, on 4×4 k-points with 0.15 eV of Gaussian smearing. A charged sheet over the film draws in 3×10¹² electrons per cm², and the values come from a straight line through the potential's change in the film. The ions relax in its field, at 0 K, with the film free along its normal and in shear but clamped in its plane. Constant forces cancel those that the first relaxation left.", "program": "Our DFT code (PAW, 500 eV)", "known_error": "The permittivity was a median of 4% from measurements at room temperature, on 39 crystals, but four of the five measured above 30 came out 18 to 110% too high. The inverse capacitance failed its check, and in trials on about 40 stacks a thicker film, a tighter relaxation or an electrode's finer k-mesh moved it by up to 0.8 m²/F, but for one that then fell into another structure.", "warnings": ["Some of these results are doubtful; see the notes after them."], "errors_from_the_lines_bend_and_any_leak_alone": {"permittivity": 0.4, "inverse_capacitance_m2_per_F": 0.2}, "static_permittivity": 17.5, "inverse_interface_capacitance_m2_per_F": -0.3, "added_oxide_thickness_A": -0.1, "notes_on_the_results": {"warnings": ["The gate stack's results may be inaccurate because the permittivity varies by 2.1% near the middle of the film. Use a thicker film of one material."]}}, "with_frozen_ions": {"method": "r²SCAN+rVV10, on 4×4 k-points with 0.15 eV of Gaussian smearing. A charged sheet over the film draws in 3×10¹² electrons per cm², and the values come from a straight line through the potential's change in the film. The ions are frozen.", "program": "Our DFT code (PAW, 500 eV)", "known_error": "The permittivity was 5% too high on average, against 36 measured crystals. This inverse capacitance wasn't compared with measurements. A k-mesh twice as fine moved it by up to 0.3 m²/F on ten electrodes. VASP repeated it within 0.5 on five of the six stacks that had a value in both codes.", "errors_from_the_lines_bend_and_any_leak_alone": {"permittivity": 0.02, "inverse_capacitance_m2_per_F": 0.1}, "electronic_permittivity": 4.69, "inverse_interface_capacitance_m2_per_F": -1.8, "added_oxide_thickness_A": -0.6}, "bulk_crystal": {"method": "The dielectric response of the film's bulk crystal in r²SCAN+rVV10, along the film's normal, at 0 K and in a fixed cell", "program": "our DFT code", "known_error": "Against measurements, the electronic value was 5% too high on average (41 crystals). The static one was a median of 5% off (43), but up to 60% too high where a mode is soft, and over three times too high in rutile.", "warnings": ["Some of these results are doubtful; see the notes after them."], "pressure_at_this_lattice_GPa": -0.3, "static_permittivity": 18.1, "electronic_permittivity": 4.73, "notes_on_the_results": {"warnings": ["The static dielectric tensor may be off by 0.1% because a polar mode is soft. Rerun with .accuracy('high') and without any SCF tolerance, then compare the two tensors."]}}, "structure": {"about": "As relaxed above. The first 108 atoms are the film's.", "cell_in_the_plane_A": [[7.192, 0.0], [0.0, 7.192]], "symbols": "O Zr O O Zr O O Zr O O Zr O O Zr O O Zr O O Zr O O Zr O O Zr O O Zr O O Zr O O Zr O O Zr O O Zr O O Zr O O Zr O O Zr O O Zr O O Zr O O Zr O O Zr O O Zr O O Zr O O Zr O O Zr O O Zr O O Zr O O Zr O O Zr O O Zr O O Zr O O Zr O O Zr O O Zr O O Zr O O Zr O W W W W W W W W W W W W W W W W W W W W W W W W W W W W W W W W W W W", "positions_A": "1.76 -0.11 39.73; 1.76 1.65 38.79; 7.15 1.96 37.88; 1.76 0.20 37.08; 7.16 -0.07 36.12; 7.15 1.74 35.13; 1.76 -0.07 34.52; 1.76 1.72 33.51; -0.04 1.73 32.49; 1.76 -0.07 31.92; -0.04 -0.07 30.90; -0.04 1.73 29.87; 1.76 -0.07 29.32; 1.76 1.73 28.30; -0.04 1.73 27.25; 1.76 -0.07 26.72; -0.04 -0.07 25.69; -0.03 1.72 24.64; 1.76 -0.07 24.10; 1.73 1.72 23.07; 7.13 1.81 22.00; 1.68 0.03 21.44; 7.12 0.02 20.33; 6.77 1.89 19.36; 1.33 0.11 18.69; 1.07 1.88 17.64; 6.40 1.27 16.70; 1.76 3.48 39.73; 1.76 5.24 38.79; 7.15 5.55 37.88; 1.76 3.79 37.08; 7.16 3.53 36.12; 7.15 5.34 35.13; 1.76 3.52 34.52; 1.76 5.32 33.51; -0.04 5.32 32.49; 1.76 3.53 31.93; -0.04 3.53 30.90; -0.04 5.33 29.87; 1.76 3.53 29.33; 1.76 5.32 28.30; -0.04 5.33 27.25; 1.76 3.53 26.73; -0.03 3.53 25.68; -0.04 5.33 24.64; 1.75 3.53 24.13; 1.75 5.32 23.10; -0.02 5.31 22.02; 1.76 3.53 21.55; 0.00 3.58 20.53; 7.07 5.30 19.37; 1.65 3.46 18.86; 1.81 5.35 18.00; 0.23 5.80 16.69; 5.36 0.39 39.74; 5.36 2.22 38.81; 3.56 1.96 37.88; 5.36 0.03 37.08; 3.55 -0.07 36.13; 3.56 1.74 35.13; 5.36 -0.06 34.51; 5.36 1.74 33.51; 3.56 1.73 32.49; 5.36 -0.07 31.92; 3.56 -0.07 30.90; 3.56 1.73 29.88; 5.36 -0.07 29.33; 5.36 1.73 28.30; 3.56 1.73 27.28; 5.36 -0.07 26.73; 3.56 -0.07 25.69; 3.56 1.73 24.69; 5.36 -0.07 24.13; 5.37 1.72 23.10; 3.56 1.71 22.14; 5.40 -0.06 21.53; 3.59 7.16 20.59; 3.54 1.74 19.64; 5.20 7.05 18.85; 4.83 1.80 17.99; 3.02 1.56 17.06; 5.36 3.99 39.73; 5.36 5.82 38.81; 3.56 5.55 37.88; 5.36 3.62 37.08; 3.55 3.53 36.13; 3.56 5.34 35.13; 5.36 3.54 34.51; 5.36 5.34 33.51; 3.56 5.32 32.49; 5.36 3.52 31.92; 3.56 3.53 30.90; 3.56 5.33 29.88; 5.36 3.53 29.32; 5.36 5.33 28.29; 3.56 5.33 27.28; 5.36 3.53 26.72; 3.56 3.53 25.70; 3.56 5.32 24.68; 5.38 3.53 24.10; 5.38 5.33 23.08; 3.56 5.40 22.12; 5.33 3.61 21.45; 3.53 3.61 20.47; 3.09 5.44 19.65; 4.87 3.71 18.72; 5.55 5.34 17.69; 3.61 5.65 17.06; 1.17 4.26 6.00; 6.20 4.98 7.35; 1.17 4.26 8.99; 6.20 4.97 10.51; 1.18 4.27 12.10; 6.12 4.99 13.61; 6.91 7.13 15.17; 2.61 1.38 6.00; 0.45 2.10 7.35; 2.61 1.38 8.99; 0.45 2.11 10.51; 2.62 1.38 12.05; 0.53 2.08 13.62; 0.77 4.39 15.22; 5.49 2.82 6.00; 3.33 3.54 7.35; 5.48 2.82 8.99; 3.33 3.54 10.52; 5.48 2.81 12.10; 3.33 3.54 13.68; 3.99 5.68 15.09; 6.93 7.13 6.00; 4.77 0.66 7.35; 6.92 7.14 8.99; 4.77 0.67 10.52; 6.92 7.13 12.07; 4.75 0.64 13.66; 5.87 2.67 15.21; 4.05 5.70 6.00; 1.89 6.42 7.35; 4.04 5.70 8.99; 1.88 6.41 10.52; 4.03 5.70 12.05; 1.90 6.44 13.67; 2.67 1.42 15.09"}, "run_times": ["structure search with the learned potential PET-MAD and D3 (143 atoms): 403 s on 16 vCPUs (AMD EPYC).", "r²SCAN+rVV10 relaxation of the stack in our DFT code (143 atoms): 687 s on 32 vCPUs (AMD EPYC).", "r²SCAN+rVV10 gating of the stack with frozen ions in our DFT code (143 atoms): 478 s on 32 vCPUs (AMD EPYC).", "r²SCAN+rVV10 gating of the stack with relaxed ions in our DFT code (143 atoms): 1,416 s on 60 vCPUs (AMD EPYC).", "r²SCAN+rVV10 dielectric response of the bulk crystal in our DFT code (6 atoms): 16 s on 16 vCPUs (AMD EPYC)."]}